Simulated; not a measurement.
{"formula": "CeCdTl", "space_group": "P6_3/mmc", "property": "a calculation that gave no result", "of": {"calculation": "magnetocrystalline anisotropy", "settings": {"functional": "r2SCAN", "self-consistent": false}}, "method": {"name": "magnetocrystalline anisotropy, for the crystal as relaxed in r²SCAN", "program": "dft"}, "notes": ["The remaining notes are on the crystal's structure and ground state.", "r²SCAN leaves the 4f electron of trivalent Ce at the Fermi level, which can make an insulator a metal. A partly filled 4f shell has several states in r²SCAN, and a calculation can end in one that is up to 0.1 eV per atom above the lowest.", "r²SCAN can give a metal moments that are too large, or that the real one lacks, and can choose the wrong order."], "structure": {"cell": {"a": 5.023, "c": 7.497}, "sites": [["Ce", "2a", 0, 0, 0], ["Cd", "2c", "1/3", "2/3", 0.25], ["Tl", "2d", "1/3", "2/3", 0.75]], "relaxed_in": "r²SCAN", "starting_structure": "a calculated one from the Materials Project"}, "ground_state": {"method": "r²SCAN", "program": "dft", "energy_above_hull_meV_per_atom": 45, "magnetic_order": "antiferromagnetic"}, "notes_on_the_results": {"notes": ["The anisotropy is not settled, since the spins' response to spin–orbit coupling could not be solved.", "The remaining notes are on the crystal's structure and ground state.", "The crystal lies 45 meV per atom above another structure of this formula, one from OQMD in space group P6_3mc."]}, "run_times": {"this_calculation": ["r²SCAN single point with force-theorem magnetic anisotropy, stopped by an error (12 atoms, 128 k-points, spin-polarised): 2.0 min on 16 vCPUs (AMD EPYC)."]}}